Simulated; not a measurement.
{"material": "amorphous SiO₂/largely crystalline HfO₂ with an oxide layer of 75% Lu and 25% Ba", "family": "dipole layers between amorphous silica and largely crystalline hafnia", "design": {"dopant": "Lu", "codopant": "Ba", "share": 25}, "added_cations_1e14_per_cm2": {"Ba": 1.81, "Lu": 5.44}, "method": "Learned potentials made this structure. NEP89 quenched the two films, and PET-MAD relaxed them, and then, with every mass set to 25 u, melted the middle of the stack at 5000 K, held it at 3200 K for 4.5 ps, cooled it to 1400 K in 9 ps and then to 100 K, and relaxed it. r²SCAN at 500 eV (PAW, Γ point, dipole correction) then relaxed it for up to 12 steps, towards 0.12 eV/Å. Atoms tagged 0 stayed where the potentials put them, and those tagged 2 moved as one body. The undoped stacks' and crystalline oxides' values were calculated beforehand in the DFT code, with the same PAW files. A threshold shift is the vacuum step of a blank, which is the same stack with a layer of HfO₂, less this stack's.", "check_against_measurements": "This method missed its check: for six elements, differences between mean shifts were 0.32 V off, where 0.25 was allowed and predicting no change gives 0.44. That supports a large change's direction, and not its size. The other quantities are unchecked. No measured shift was compared for Ba. No measured shift was compared for Lu.", "limits": "There is no silicon channel, gate metal or fixed charge, and the layer was put at the interface by hand. The potentials have no explicit long-range electrostatics. PET-MAD's energies favour large dipoles more than r²SCAN's do, so it probably exaggerates differences between layers. The slab's free faces can set its gap. The melt's height is fixed by an assumed volume for each oxide, which the added thickness mostly repeats.", "note": "This is one small glass. Its step scatters from glass to glass by 0.6 to 1.2 V, depending on the layer, so only the mean of many is a prediction. A state's shares are as the DFT code divides it among the atoms, and another division would give other shares.", "zero_of_the_shifts": "The blank only adds HfO₂ to HfO₂, which should shift nothing, yet its vacuum step lies 0.26 ± 0.05 V from that of the stack with no layer, for an unknown cause. So the zero of these shifts is unsure by about that much, and those from the blank were mostly more negative than the measured ones.", "threshold_shift_of_all_cells_V": {"mean": -0.548, "standard_error": 0.073, "cells": 128, "mean_from_the_stack_with_no_layer": -0.284}, "r2SCAN": {"vacuum_step_hafnia_less_silica_eV": -1.723, "slab_gap_eV": 3.321, "highest_filled_state_shares": {"O": 0.94, "Si": 0.0, "Hf": 0.02, "Lu": 0.03, "Ba": 0.01}, "lowest_empty_state_shares": {"O": 0.4, "Si": 0.0, "Hf": 0.6, "Lu": 0.01, "Ba": 0.0}, "threshold_shift_V": 0.552, "largest_force_left_eV_per_angstrom": 0.388, "dopants": {"Ba": {"effective_coordination_number": 5.05, "oxygen_bond_angstrom": 2.718, "share_of_its_oxygens_on_Si": 0.42, "share_of_its_oxygens_on_Hf": 0.5}, "Lu": {"effective_coordination_number": 4.84, "oxygen_bond_angstrom": 2.189, "share_of_its_oxygens_on_Si": 0.23, "share_of_its_oxygens_on_Hf": 0.73}}, "Si_O_Si_bridges": 44, "oxygens_on_one_Si": 8, "O_O_bonds": 0}, "structure_from_the_learned_potentials": {"cell_angstrom": [10.5, 10.5, 29.0], "elements": "O O O O O Si Si O O O O O O O Si O O Si O O O Si Si Si Si O O Si O O O Si O Si O O O O O O O Si O O O Si O Si O O Si Si O O Si O Si O O Si Si O O O Si O Si O O Si O Si Hf Hf Hf Hf Hf O O O O Hf O O Hf O Hf Hf Hf O O O O Hf O Hf O O O O O O O O O O O O O O O Hf Hf O Hf O Hf O O O Hf O Hf O O O O Hf O Hf O Hf Hf Hf O O O O O O O O O Hf Lu Lu Lu O Lu Ba Lu O O O Ba O O O O Lu O O O", "tags": "1110111100111110000111101000101100000110110110000100000100101100011000012121212121222121221112221112222122112112122122121111221111112122122122111111111111111111111", "positions_angstrom": [[2.38, 9.704, 14.041], [2.11, 7.819, 10.456], [2.124, 4.761, 10.045], [6.349, 4.383, 5.676], [7.023, 8.928, 9.281], [4.292, 7.165, 13.025], [1.902, 3.477, 11.057], [4.751, 6.933, 11.442], [3.03, 7.819, 6.029], [0.044, 4.913, 8.407], [10.431, 0.354, 9.756], [9.735, 5.707, 11.376], [8.151, 9.819, 11.79], [6.418, 4.967, 11.324], [3.859, 10.135, 13.67], [4.617, 9.996, 6.197], [5.6, 1.878, 5.683], [1.66, 4.864, 8.463], [2.139, 3.711, 7.431], [2.72, 6.802, 13.222], [7.355, 7.432, 11.396], [6.864, 3.434, 11.336], [2.459, 8.906, 9.355], [7.954, 4.515, 5.941], [6.155, 6.462, 10.82], [3.749, 8.804, 8.378], [10.024, 2.492, 7.362], [2.183, 3.877, 5.81], [6.739, 2.847, 9.815], [4.959, 3.397, 7.756], [1.001, 0.79, 12.06], [9.612, 4.13, 11.318], [3.728, 3.622, 5.38], [8.817, 10.15, 6.077], [9.662, 0.844, 5.345], [1.021, 2.878, 5.215], [1.15, 9.013, 8.375], [5.766, 2.66, 12.289], [6.275, 6.476, 9.201], [2.187, 6.271, 7.868], [0.575, 3.687, 11.968], [4.323, 2.094, 11.726], [5.723, 0.973, 8.155], [9.463, 8.492, 9.905], [2.552, 10.369, 10.058], [6.803, 7.678, 8.228], [1.872, 5.429, 5.401], [10.202, 9.527, 8.859], [5.679, 7.827, 7.058], [4.01, 0.7, 12.426], [5.149, 3.364, 6.128], [10.038, 2.383, 5.734], [9.385, 9.998, 7.578], [8.171, 4.303, 7.556], [5.798, 0.552, 6.573], [4.371, 2.074, 10.106], [9.48, 3.697, 8.304], [8.848, 3.365, 5.194], [1.661, 2.294, 10.007], [4.233, 8.568, 6.863], [7.984, 8.744, 10.615], [9.356, 3.364, 9.872], [7.244, 10.468, 6.193], [8.555, 5.945, 5.424], [9.135, 7.288, 6.143], [3.168, 3.22, 12.054], [5.449, 2.355, 8.935], [8.223, 7.359, 7.502], [0.26, 7.228, 6.321], [1.817, 6.752, 6.356], [8.934, 8.699, 5.342], [1.307, 0.795, 10.503], [0.925, 1.339, 23.369], [8.047, 9.703, 18.248], [3.519, 3.089, 22.284], [0.214, 8.162, 19.721], [8.768, 6.589, 22.261], [6.261, 0.049, 18.948], [2.403, 4.838, 21.989], [9.841, 10.376, 14.864], [7.648, 4.84, 21.977], [10.347, 4.737, 19.708], [4.89, 3.093, 23.758], [7.332, 10.084, 23.794], [6.184, 1.338, 23.381], [8.889, 10.205, 20.117], [3.52, 6.591, 22.282], [5.478, 0.336, 16.669], [8.766, 10.089, 22.26], [2.076, 3.087, 23.806], [1.367, 10.051, 16.567], [4.633, 0.383, 14.907], [1.688, 6.61, 16.329], [6.185, 4.839, 23.378], [10.134, 3.089, 23.736], [0.929, 4.837, 23.371], [9.115, 1.098, 17.834], [7.152, 9.832, 16.41], [9.552, 8.346, 18.114], [4.929, 1.345, 21.799], [4.93, 8.339, 21.798], [7.333, 6.589, 23.792], [2.075, 6.59, 23.798], [6.922, 7.997, 18.47], [7.649, 8.338, 21.974], [10.177, 1.342, 21.78], [9.0, 3.046, 20.048], [3.72, 3.089, 20.192], [10.177, 8.343, 21.781], [1.061, 3.046, 20.036], [3.767, 10.175, 20.15], [6.186, 8.337, 23.376], [8.074, 6.425, 17.786], [7.333, 3.09, 23.794], [0.928, 8.34, 23.369], [6.184, 2.955, 19.606], [3.518, 10.092, 22.281], [4.889, 10.092, 23.753], [9.19, 6.547, 20.059], [2.074, 10.09, 23.802], [2.44, 10.187, 18.253], [2.027, 8.233, 18.598], [10.266, 1.338, 19.67], [7.054, 5.04, 16.668], [10.136, 6.59, 23.736], [4.889, 6.591, 23.758], [3.852, 4.638, 18.04], [5.128, 4.773, 19.689], [9.135, 6.648, 15.999], [2.478, 6.301, 18.177], [4.056, 6.595, 19.801], [2.471, 3.05, 18.592], [8.766, 3.09, 22.261], [5.022, 1.372, 19.747], [2.401, 1.342, 21.986], [10.177, 4.838, 21.783], [1.199, 1.553, 18.034], [2.404, 8.343, 21.988], [4.927, 4.844, 21.798], [1.297, 4.583, 17.967], [10.133, 10.095, 23.735], [7.648, 1.339, 21.983], [3.794, 1.452, 18.077], [10.475, 1.106, 16.281], [7.564, 3.33, 18.037], [1.023, 6.856, 11.866], [0.054, 5.051, 16.184], [0.958, 10.148, 19.762], [1.137, 8.444, 15.104], [5.37, 4.118, 15.112], [9.995, 10.162, 12.808], [6.848, 5.358, 19.127], [0.03, 8.159, 13.222], [5.338, 6.378, 13.978], [7.479, 7.957, 14.241], [6.255, 2.158, 16.798], [4.693, 8.768, 13.305], [4.234, 9.356, 17.581], [1.21, 6.304, 19.789], [5.069, 8.52, 19.442], [0.038, 2.954, 15.69], [8.316, 3.408, 12.079], [9.318, 4.75, 17.966]]}, "structure_after_r2SCAN": {"cell_angstrom": [10.5, 10.5, 29.0], "elements": "O O O O O Si Si O O O O O O O Si O O Si O O O Si Si Si Si O O Si O O O Si O Si O O O O O O O Si O O O Si O Si O O Si Si O O Si O Si O O Si Si O O O Si O Si O O Si O Si Hf Hf Hf Hf Hf O O O O Hf O O Hf O Hf Hf Hf O O O O Hf O Hf O O O O O O O O O O O O O O O Hf Hf O Hf O Hf O O O Hf O Hf O O O O Hf O Hf O Hf Hf Hf O O O O O O O O O Hf Lu Lu Lu O Lu Ba Lu O O O Ba O O O O Lu O O O", "tags": "1110111100111110000111101000101100000110110110000100000100101100011000012121212121222121221112221112222122112112122122121111221111112122122122111111111111111111111", "positions_angstrom": [[2.054, 9.66, 13.529], [2.112, 7.98, 10.516], [2.102, 4.841, 10.068], [6.349, 4.383, 5.676], [7.032, 8.931, 9.26], [4.229, 7.129, 12.934], [1.846, 3.51, 11.037], [4.678, 6.893, 11.356], [3.03, 7.819, 6.029], [0.044, 4.913, 8.407], [10.392, 0.329, 9.797], [9.578, 5.712, 11.179], [8.257, 9.749, 11.738], [6.352, 4.948, 11.29], [3.583, 10.102, 13.39], [4.617, 9.996, 6.197], [5.6, 1.878, 5.683], [1.66, 4.864, 8.463], [2.139, 3.711, 7.431], [2.639, 6.766, 13.162], [7.298, 7.419, 11.34], [6.815, 3.423, 11.332], [2.462, 8.993, 9.343], [7.954, 4.515, 5.941], [6.108, 6.439, 10.774], [3.749, 8.804, 8.378], [10.024, 2.492, 7.362], [2.183, 3.877, 5.81], [6.734, 2.816, 9.82], [4.959, 3.397, 7.756], [0.994, 1.065, 11.968], [9.528, 4.137, 11.25], [3.728, 3.622, 5.38], [8.817, 10.15, 6.077], [9.662, 0.844, 5.345], [1.021, 2.878, 5.215], [1.15, 9.013, 8.375], [5.694, 2.65, 12.262], [6.25, 6.461, 9.162], [2.187, 6.271, 7.868], [0.532, 3.843, 11.932], [4.268, 2.104, 11.642], [5.723, 0.973, 8.155], [9.485, 8.43, 9.856], [2.517, 10.509, 9.932], [6.803, 7.678, 8.228], [1.872, 5.429, 5.401], [10.202, 9.527, 8.859], [5.679, 7.827, 7.058], [3.956, 0.649, 12.19], [5.149, 3.364, 6.128], [10.038, 2.383, 5.734], [9.385, 9.998, 7.578], [8.171, 4.303, 7.556], [5.798, 0.552, 6.573], [4.308, 2.171, 10.032], [9.48, 3.697, 8.304], [8.848, 3.365, 5.194], [1.571, 2.426, 9.882], [4.233, 8.568, 6.863], [8.004, 8.702, 10.575], [9.347, 3.297, 9.851], [7.244, 10.468, 6.193], [8.555, 5.945, 5.424], [9.135, 7.288, 6.143], [3.102, 3.205, 12.028], [5.453, 2.363, 8.916], [8.223, 7.359, 7.502], [0.26, 7.228, 6.321], [1.817, 6.752, 6.356], [8.934, 8.699, 5.342], [1.276, 0.92, 10.417], [0.617, 0.998, 23.015], [7.739, 9.406, 17.899], [3.211, 2.748, 21.93], [-0.112, 7.844, 19.353], [8.459, 6.248, 21.906], [5.952, -0.266, 18.609], [2.095, 4.497, 21.634], [9.433, 10.349, 14.456], [7.34, 4.499, 21.622], [10.072, 4.398, 19.372], [4.582, 2.752, 23.403], [7.024, 9.742, 23.44], [5.876, 0.996, 23.026], [8.594, 9.864, 19.769], [3.212, 6.25, 21.927], [5.157, 0.082, 16.367], [8.457, 9.748, 21.906], [1.768, 2.746, 23.451], [1.116, 9.72, 16.132], [4.134, 0.349, 14.725], [1.503, 6.176, 15.991], [5.876, 4.498, 23.023], [9.826, 2.748, 23.382], [0.621, 4.496, 23.016], [8.828, 0.803, 17.497], [6.837, 9.579, 16.081], [9.232, 8.049, 17.753], [4.621, 1.004, 21.444], [4.622, 7.998, 21.443], [7.025, 6.248, 23.437], [1.767, 6.248, 23.443], [6.618, 7.704, 18.123], [7.341, 7.997, 21.619], [9.868, 1.001, 21.425], [8.701, 2.703, 19.713], [3.401, 2.742, 19.841], [9.869, 8.002, 21.427], [0.768, 2.694, 19.691], [3.459, 9.842, 19.792], [5.878, 7.996, 23.021], [7.77, 6.091, 17.538], [7.024, 2.749, 23.439], [0.62, 7.999, 23.014], [5.865, 2.634, 19.245], [3.21, 9.751, 21.926], [4.58, 9.751, 23.398], [8.885, 6.223, 19.687], [1.766, 9.749, 23.447], [2.124, 9.833, 17.871], [1.669, 7.891, 18.189], [9.977, 0.998, 19.321], [6.714, 4.655, 16.507], [9.827, 6.249, 23.381], [4.581, 6.25, 23.403], [3.571, 4.289, 17.679], [4.84, 4.442, 19.34], [8.786, 6.257, 15.743], [2.193, 5.955, 17.88], [3.718, 6.26, 19.463], [2.172, 2.705, 18.237], [8.458, 2.749, 21.907], [4.706, 1.044, 19.407], [2.093, 1.0, 21.632], [9.869, 4.496, 21.429], [0.931, 1.187, 17.711], [2.096, 8.002, 21.633], [4.619, 4.503, 21.444], [1.005, 4.262, 17.68], [9.825, 9.754, 23.38], [7.34, 0.998, 21.628], [3.52, 1.109, 17.718], [10.213, 0.808, 15.937], [7.318, 2.949, 17.727], [0.98, 6.696, 11.636], [-0.226, 4.744, 15.868], [0.662, 9.806, 19.411], [1.366, 8.003, 14.726], [4.989, 3.999, 14.962], [10.241, 9.981, 12.595], [6.542, 5.12, 18.937], [-0.01, 7.858, 13.129], [5.246, 6.351, 13.896], [7.591, 7.96, 14.074], [5.972, 1.857, 16.492], [4.484, 8.745, 13.196], [3.925, 8.998, 17.22], [0.9, 5.992, 19.473], [4.767, 8.179, 19.081], [-0.124, 2.664, 15.418], [8.27, 3.428, 12.061], [9.037, 4.398, 17.649]]}, "run_times": ["melt and quench of 2 cells with the learned potential PET-MAD, 64 runs (163 atoms): 1,997 to 6,034 s each on 4 vCPUs (AMD EPYC, Intel Xeon).", "r²SCAN relaxation, 128 runs (163 atoms): 150 to 2,032 s each on 16 vCPUs (AMD EPYC, Intel Xeon).", "HSE06 single point, 4 runs (163 atoms): 460 to 1,134 s each on 16 vCPUs (AMD EPYC, Intel Xeon)."]}